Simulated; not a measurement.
{"film": "amorphous Nb₂O₅", "guest": "Be", "method": "Plane-wave PAW DFT in our DFT code, at Γ, in fixed periodic cells with one added atom of the guest. Many starts were proposed by a learned potential, and r²SCAN found every structure here, with a cutoff of 330 eV, coarse grids and a held total spin. Energies are single points at those structures, with a free spin and the program's search for lower electronic states, in r²SCAN, r²SCAN+rVV10 and PBEsol at 570 eV, and in HSE06 and DD-PBE0 at 510 eV. (The cutoffs are smooth, and the program's warnings quote their upper ends, 10% higher.) Another method may prefer another site, spin or path than r²SCAN's. DD-PBE0 is PBE0 with 1/ε∞ of exact exchange, here 0.21. A full shell with a wide gap was tested for a magnetic state only in r²SCAN. There is no spin–orbit coupling, and no thermal or zero-point term. A cell's highest filled and lowest empty Kohn–Sham levels are given where they lie at the guest, shifted for its images, which can put them outside the gap.", "cells": "The film is modelled by 6 periodic cells, with no surface, which were chosen from 8 for a low energy and a wide gap. First the learned potential PET-MAD-S 1.6 quenched them from the melt at a median rate of about 60 K/ps, with springs to keep hot anions from pairing. r²SCAN, in an earlier build of our DFT code, then aged each by keeping whichever of over 100 local disturbances lowered it, and r²SCAN+rVV10 relaxed it to zero stress. This record uses 2 of them.", "check_against_measurements": "We found no measured energy of solution or charge level to check these against. Ten ions' bonds in silica, two silicate glasses and As₂Se₃ were a mean of 3.7% from those in X-ray absorption, and mostly too long, which missed our mark of 3%. The measured ions have compensating charges nearby, which these lack, and six are in a glass of another composition.", "known_errors": "Cells scatter by a median 0.14 eV, and in 10 trials another seed's first search moved the stablest energy by a mean of 0.15 eV (each about 6% of a typical one), and at worst by 0.65 eV. In cells four times as large, 9 energies at charge +1 moved by a mean of 0.02 eV (about 1%), 16 at +2 by 0.10 eV (2%), and 10 at higher charges by 0.25 eV (5%), and at worst by 0.53 eV. About a tenth of charged sites have a potential that is centred away from the guest, and can be further off. VASP's r²SCAN, at the same structures, differed from 21 energies of solution by a mean of 0.04 eV (1.5%). A search twice as hard found a site over 0.1 eV lower for 16 of 81 charges, and ended that much higher for 3. Real films have rarer and deeper sites, and other defects, than a few small cells do, and their density may differ.", "film_alone": {"atoms_in_a_cell": {"Nb": 30, "O": 75}, "density_g_per_cm3": 4.68, "r²SCAN_permittivity_at_Γ_as_a_median_of_three_cells": {"static": 28.26, "optical": 4.8}, "gap_at_Γ_eV": {"r²SCAN": 3.12, "r²SCAN+rVV10": 3.12, "PBEsol": 2.72, "HSE06": 4.12, "DD-PBE0": 4.53}}, "definitions": "An energy of solution is that of moving one atom from its own crystal (hcp Be, relaxed in each semilocal method on a dense mesh), or from the vacuum, to the lowest site found in a cell. Any electrons go to or from the middle of that method's gap. A real contact sets another Fermi level, and each eV higher adds the charge × 1 eV, so a negative energy needn't mean that the metal dissolves. A charge is the whole cell's, and needn't be the guest's oxidation state. Its images are corrected by Kumagai and Oba's scheme. Charges from 0 to +2 were tried. A learned potential relaxed over 100 starts in a cell, in its voids and its bonds, and at each charge r²SCAN relaxed the lowest few and some others. In cell 1 r²SCAN also started from low sites found there for Ni. In cell 2 r²SCAN also started from low sites found there for Ni. The guest replaces no atom, so a slow reaction with the film could end lower. A charge has values only if r²SCAN leaves no loose electron, hole or spin in the film in at least half of the cells, though the film's own bonds may take up or give a pair of electrons. A level under 0 or over the gap lies in a band. Two of the film's atoms count as bonded up to 0.33 Å over their covalent radii's sum, unless both are Si, Ge, B or P and they share two or more N, O or C neighbours. A bond is listed as broken or made only if their distance also changes by over 0.5 Å, and a metal's contacts with metals, Si or Ge aren't listed.", "stablest_charge_at_mid-gap": {"r²SCAN": "+2", "r²SCAN+rVV10": "+2", "PBEsol": "+2", "HSE06": "+2", "DD-PBE0": "+2"}, "its_mean_energy_of_solution_eV": {"from_its_crystal": {"r²SCAN": -5.13, "r²SCAN+rVV10": -5.18, "PBEsol": -4.67}, "from_the_free_atom": {"r²SCAN": -8.93, "r²SCAN+rVV10": -9.06, "PBEsol": -8.65, "HSE06": -9.22, "DD-PBE0": -9.1}}, "methods_agree_on": {"the_sign_from_its_crystal": true, "the_sign_from_the_free_atom": true}, "by_charge": {"+2": {"mean_from_its_crystal_eV": {"r²SCAN": -5.13, "r²SCAN+rVV10": -5.18, "PBEsol": -4.67}, "mean_from_the_free_atom_eV": {"r²SCAN": -8.93, "r²SCAN+rVV10": -9.06, "PBEsol": -8.65, "HSE06": -9.22, "DD-PBE0": -9.1}, "r²SCAN_lowest_sites": {"cell 1": {"from_its_crystal_eV": -4.95, "charge_correction_in_that_eV": 0.17, "film's_bonds_changed": "none", "neighbours_Å": "O 1.58, O 1.64, O 1.65, O 1.73", "guest's_Bader_charge_e": 1.76, "cell's_moment_μB": 0, "atoms_within_3.6_Å_of_the_guest_xyz": "O -1.18 1.01 0.30; O -0.59 -1.53 -0.04; O 1.01 0.63 -1.15; O 1.28 -0.47 1.07; Nb 0.12 -1.86 1.90; O 0.93 2.21 1.34; Nb 2.87 -0.49 -0.69; Nb 0.25 1.71 -2.45; Nb -0.81 2.87 0.90; O 1.84 -1.71 -1.87; O -3.04 -0.77 -0.21; O -1.12 -0.95 2.80; Nb -2.20 -2.29 -0.84; O -1.56 1.15 -2.65; Nb 2.37 1.21 2.11; O -0.38 3.23 -1.04; Nb -3.34 1.07 0.26; O 3.42 0.81 0.61"}, "cell 2": {"from_its_crystal_eV": -5.32, "charge_correction_in_that_eV": 0.12, "film's_bonds_changed": {"broken": {"Nb–O": 5}, "made": {"Nb–O": 1}}, "neighbours_Å": "O 1.60, O 1.62, O 1.65, O 1.72", "guest's_Bader_charge_e": 1.77, "cell's_moment_μB": 0, "atoms_within_3.6_Å_of_the_guest_xyz": "O -0.01 1.05 -1.21; O -1.38 0.02 0.85; O -0.09 -1.55 -0.54; O 1.17 -0.01 1.27; O 2.31 -0.69 -1.00; Nb -1.12 -2.44 0.77; Nb 0.30 -0.06 3.08; O -0.65 2.97 0.72; Nb -0.13 0.31 -3.19; O -0.11 -2.22 2.34; Nb -0.34 3.00 -1.15; Nb 3.13 0.14 0.88; O 0.15 -1.45 -2.97; Nb 1.47 -2.44 -1.71; Nb -3.25 0.01 0.95; O -0.33 1.62 3.06"}}}}, "charges_with_no_value": {"0": "In r²SCAN an electron lies in the film, away from the guest, in most or all of the cells.", "+1": "In r²SCAN an electron lies in the film, away from the guest, in most or all of the cells."}, "doubts": ["Some of these results are doubtful; see the notes after them."], "notes_on_the_results": {"doubts": ["At charge +2 in cell 2, the film ends 0.31 eV lower in r²SCAN once the guest is taken out again, and that gain isn't counted."]}, "run_times": ["the guest's starting places, by geometry alone, 2 runs: 5 to 6 s each on 4 vCPUs (AMD EPYC 9755).", "relaxations with a learned potential, and not DFT, 12 runs (106 atoms): 6 to 20 s each on one shared H100.", "relaxations at each charge, in r²SCAN at the searches' cutoff, in our DFT code, 2 runs (106 atoms): 55 to 58 s each on one H100.", "relaxations at each charge, in r²SCAN at the searches' cutoff, in our DFT code, 2 runs (106 atoms): 77 to 173 s each on 4 vCPUs (AMD EPYC 9755).", "single points in r²SCAN, then r²SCAN+rVV10, then PBEsol, with the search for lower states, in our DFT code, 4 runs (105 to 106 atoms): 90 to 199 s each on 8 vCPUs (AMD EPYC, AMD EPYC 9755, Intel Xeon).", "single points in HSE06, then DD-PBE0, with the search for lower states, in our DFT code, 2 runs (105 atoms): 14 to 19 s each on one H200.", "relaxations of the film with the guest taken out, in r²SCAN at the searches' cutoff, in our DFT code, 2 runs (105 atoms): 92 to 98 s each on 4 vCPUs (AMD EPYC 9755).", "single points in HSE06, then DD-PBE0, with the search for lower states, in our DFT code, 2 runs (106 atoms): 15 s each on one H100.", "single points in r²SCAN, with the search for lower states, in our DFT code (105 atoms): 80 s on 8 vCPUs (AMD EPYC 9755).", "the free atom in r²SCAN, in our DFT code (1 atoms): 161 s on 8 vCPUs (AMD EPYC).", "the free atom in r²SCAN+rVV10, in our DFT code (1 atoms): 165 s on 8 vCPUs (AMD EPYC).", "the free atom in PBEsol, in our DFT code (1 atoms): 28 s on 8 vCPUs (AMD EPYC).", "the free atom in HSE06, in our DFT code (1 atoms): 61 s on 8 vCPUs (AMD EPYC).", "the free atom in DD-PBE0, in our DFT code (1 atoms): 67 s on 8 vCPUs (AMD EPYC 9755).", "the guest's own crystal, relaxed in r²SCAN, in our DFT code (2 atoms): 19 s on 8 vCPUs (AMD EPYC).", "the guest's own crystal, relaxed in r²SCAN+rVV10, in our DFT code (2 atoms): 23 s on 8 vCPUs (AMD EPYC).", "the guest's own crystal, relaxed in PBEsol, in our DFT code (2 atoms): 16 s on 8 vCPUs (AMD EPYC)."]}